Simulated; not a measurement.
{"molecule": "Hnacnac", "what": "The cross section and rate for the ionisation of N,N'-dimethyl-2,4-pentanediimine (enamine) by electrons, with its polarisability, in the gas", "formula": "C7H14N2", "smiles": "C/C(NC)=C/C(C)=NC", "about": "Each species is calculated as one molecule in vacuum, in its lowest form found. Molecules are chosen to fill series, and some have never been made.", "series": ["The ions of β-diketones and their imines, in the gas"], "method": {"structure": "The lowest form found of the neutral, a singlet, from starts that the learned potential OrbMol-v2 proposed. It was relaxed in ωB97X-D3(BJ), in PySCF.", "cross_section": "The binary-encounter-Bethe (BEB) model of Kim and Rudd (Phys. Rev. A 50, 3954), a formula with no fitted constant, on the binding and kinetic energies of Hartree–Fock orbitals from PySCF 2.15.1. Those are in def2-TZVP. The level with the largest share (99%) of the orbital that ωB97X-D3(BJ)'s ion lacks is moved to ωB97M-V's vertical ionisation energy, as is any that lies above that, and the others keep Hartree–Fock's energies, which are often too deep. The rates depend strongly on those levels, so they're rougher than the peak. It's the total over all the ions that a collision gives, but leaves out excitation followed by autoionisation. Orbitals of like energies are listed together.", "on_G₀W₀'s_levels": "The same sum, on ωB97X-D3(BJ)'s orbitals in that basis, with their binding energies from PySCF's G₀W₀ (density-fitted, by analytic continuation), and with no level moved. Each estimates a band of the photoelectron spectrum, without spin–orbit coupling, though beyond about 20 eV a real band often breaks up into satellites. Levels that DFT puts deeper than 40 eV only keep DFT's energies, and are marked so. A level's make-up is Löwdin's, in the free atoms' orbitals.", "dipole_and_polarisability": "ωB97M-V without its VV10 term, in PySCF, with all electrons in x2c-TZVPPall and diffuse functions. The polarisability is the electronic part alone, from the dipole in small static fields."}, "checks_against_measurements": ["On 13 measured peak cross sections of main-group molecules (etchants, CO2 and halides of Si, Ga, Ge and Sn), BEB on Hartree–Fock's levels is off by a mean of 1.54 Å² (20.6%), and it misses the limits that were set beforehand (20% in values, 50% in their differences, and 85% of those with the right sign). Its mean signed error is -9.8%, and its largest is 3.71 Å². Its differences between related molecules are 38% off, and 10 of the 11 that are clearly not zero have the right sign. On those 13, BEB on G₀W₀'s levels is off by 22.7%, and misses the limits too. On 7 more (alcohols, oxides of nitrogen and C2H2), which are too few to judge, the two are off by 12.5% and 20.6%, or 16.1% and 19.5% with a rough value for SiMe4.", "The rates, and the cross sections away from the peak, aren't checked.", "On 240 measured photoelectron bands up to 20 eV, of 50 small closed-shell molecules with no metal (matched in order), G₀W₀ is off by a mean of 0.24 eV (1.6%) and at most 1.0 eV, which passes the limit of 3% that was set beforehand. On 58 measured first bands of closed shells, many with heavy atoms, G₀W₀ is off by a mean of 0.15 eV (1.3%) and at most 0.5 eV, which passes the limit of 3% that was set beforehand. Radicals' aren't checked.", "On 16 measured polarisabilities (of hydrides, halides, three metallocenes and OsO4), ωB97M-V is off by a mean of 0.31 Å³ (3.6%), which passes the limit of 6% that was set beforehand, as do its trends. Its mean signed error is -2.2%, and its largest is 0.93 Å³. Its differences between related molecules are 11% off, and 23 of the 23 that are clearly not zero have the right sign."], "vertical_ionisation_energy_eV": {"ωB97M-V": 7.03, "PBE0-D3(BJ)": 6.95, "r²SCAN-D4": 6.89, "B2GP-PLYP-D3(BJ)": 7.13, "CCSD(T)": 7.11}, "Hartree–Fock_orbitals_[binding_eV,kinetic_eV,electrons]": [[7.5, 36.1, 2, "moved to the ionisation energy"], [10.1, 48.8, 2], [10.6, 37.6, 2], [12.5, 31.7, 2], [13.5, 37.7, 2], [14.1, 34.7, 2], [14.6, 27.2, 2], [14.6, 33.4, 4], [15.1, 28.0, 4], [15.7, 32.1, 2], [16.1, 37.9, 2], [16.2, 24.8, 2], [16.8, 26.1, 2], [17.5, 34.4, 2], [17.9, 34.6, 2], [19.8, 37.7, 2], [20.9, 40.1, 2], [24.2, 40.4, 2], [25.0, 39.3, 2], [26.0, 35.7, 2], [27.1, 38.5, 2], [28.5, 41.0, 2], [32.6, 49.8, 2], [33.9, 47.9, 2], [305.9, 435.9, 14], [422.7, 601.8, 4]], "BEB_cross_section_Å²": {"8 eV": 0.273, "10 eV": 0.838, "12 eV": 1.65, "15 eV": 3.19, "20 eV": 7.54, "30 eV": 14.4, "50 eV": 20.3, "70 eV": 21.7, "100 eV": 21.2, "200 eV": 16.9, "500 eV": 9.94, "1000 eV": 6.03}, "its_peak": {"eV": 76, "Å²": 21.7}, "BEB_rate_coefficient_for_Maxwellian_electrons_m³_per_s": {"kT = 2 eV": {"value": 1e-15, "with_the_methods'_highest_and_lowest_ionisation_energies": [9.9e-16, 1.1e-15]}, "kT = 3 eV": {"value": 5.8e-15, "with_the_methods'_highest_and_lowest_ionisation_energies": [5.6e-15, 6.1e-15]}, "kT = 5 eV": {"value": 3.1e-14, "with_the_methods'_highest_and_lowest_ionisation_energies": [3e-14, 3.1e-14]}, "kT = 10 eV": {"value": 1.5e-13, "with_the_methods'_highest_and_lowest_ionisation_energies": [1.5e-13, 1.5e-13]}}, "on_G₀W₀'s_levels": {"G₀W₀_levels_[binding_eV,kinetic_eV,electrons,make-up]": [[7.2, 38.9, 2, "48% C 2p, 45% N 2p"], [8.9, 50.4, 2, "60% N 2p, 20% C 2p"], [9.9, 39.1, 2, "48% N 2p, 36% C 2p"], [11.5, 31.9, 2, "57% C 2p, 23% N 2p"], [12.3, 39.2, 2, "67% C 2p, 21% H 1s"], [13.0, 35.9, 2, "59% C 2p, 31% H 1s"], [13.6, 34.2, 4, "56% C 2p, 30% H 1s"], [13.9, 28.8, 4, "58% C 2p, 36% H 1s"], [14.3, 27.6, 2, "61% C 2p, 34% H 1s"], [14.5, 32.5, 2, "61% C 2p, 27% H 1s"], [14.7, 38.4, 2, "59% C 2p, 21% N 2p"], [15.0, 25.6, 2, "58% C 2p, 26% H 1s"], [15.5, 26.3, 2, "57% C 2p, 22% H 1s"], [15.9, 34.7, 2, "54% C 2p, 21% N 2p"], [16.4, 35.3, 2, "46% C 2p, 24% N 2p"], [17.7, 38.1, 2, "48% C 2p"], [18.6, 40.2, 2, "28% C 2p, 26% N 2p"], [21.2, 41.6, 2, "40% C 2s, 26% H 1s"], [22.0, 40.5, 2, "39% C 2s, 28% H 1s"], [22.8, 36.5, 2, "40% C 2s, 28% H 1s"], [23.5, 39.5, 2, "50% C 2s, 22% H 1s"], [24.4, 41.7, 2, "54% C 2s"], [27.5, 50.3, 2, "39% N 2s, 32% C 2s"], [28.7, 48.7, 2, "42% N 2s, 30% C 2s"], [279.8, 435.5, 14, "99% C 1s", "DFT's"], [391.6, 601.3, 4, "100% N 1s", "DFT's"]], "BEB_cross_section_Å²": {"8 eV": 0.197, "10 eV": 0.86, "12 eV": 1.86, "15 eV": 4.06, "20 eV": 9.38, "30 eV": 17.1, "50 eV": 23.4, "70 eV": 24.7, "100 eV": 23.9, "200 eV": 18.9, "500 eV": 11.0, "1000 eV": 6.66}, "its_peak": {"eV": 72, "Å²": 24.7}, "BEB_rate_coefficient_for_Maxwellian_electrons_m³_per_s": {"kT = 2 eV": 1.1e-15, "kT = 3 eV": 6.7e-15, "kT = 5 eV": 3.7e-14, "kT = 10 eV": 1.8e-13}, "agreement": "Its first level, at 7.21 eV, is 3% above ωB97M-V's vertical ionisation energy. Its peak is 14% above that on Hartree–Fock's levels, and its rate at kT = 3 eV is 16% above theirs."}, "in_ωB97M-V": {"dipole_moment_D": 1.17, "mean_polarisability_Å³": 17.1}, "atoms_in_ωB97X-D3(BJ)_Å": "C 0.000 0.000 0.000; C 1.253 0.525 0.650; N 1.244 1.811 1.063; C 0.132 2.723 0.921; C 2.356 -0.281 0.812; C 3.603 0.138 1.424; C 4.707 -0.898 1.508; N 3.755 1.342 1.874; C 5.022 1.712 2.476; H 0.126 -1.051 -0.291; H -0.252 0.584 -0.900; H -0.859 0.071 0.687; H 2.124 2.106 1.495; H 0.420 3.691 1.352; H -0.141 2.894 -0.135; H -0.769 2.373 1.454; H 2.288 -1.308 0.451; H 5.606 -0.551 0.973; H 5.003 -1.065 2.557; H 4.396 -1.859 1.078; H 5.265 1.098 3.363; H 5.868 1.617 1.771; H 4.978 2.763 2.802", "run_times": ["ωB97X-D3(BJ) relaxations of a neutral species, with its vibrations, and its single points in four functionals and with spin–orbit coupling, and its ions at that structure, its Hartree–Fock orbitals and its dipole in small fields, in PySCF (23 atoms): 1,134 s on 8 vCPUs (Intel Xeon).", "ωB97X-D3(BJ) single points of a neutral and its cation, with the neutral's Hartree–Fock orbitals and G0W0 levels, in PySCF (23 atoms): 269 s on 8 vCPUs (AMD EPYC)."]}